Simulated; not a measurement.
{"formula": "Ta2VSe4S2", "space_group": "R3m", "property": "band gap", "method": {"name": "HSE06, without phonons or spin–orbit coupling", "program": "dft", "known_error": "In our tests HSE06 left no gap in two magnets that are measured to have one of about 1 eV or more."}, "notes": ["The calculation keeps the crystal's symmetry, so it could miss a gap that needs orbitals or charges to order, or atoms to pair.", "Spin–orbit coupling, which is left out, can open a gap in a partly filled 4d or 5d shell.", "The remaining notes are on the crystal's structure and ground state.", "Without a U, r²SCAN+rVV10 can turn an insulating sulfide or selenide with moments into a metal, as r²SCAN did GaV₄S₈ in our tests, though most such metals had no gap in HSE06 either.", "r²SCAN+rVV10 can give a metal moments that are too large, or that the real one lacks, and can choose the wrong order."], "caution": "The crystal's structure or ground state is in some doubt; see the notes after the results.", "values": {"band_gap_eV": 0.0}, "structure": {"cell": {"a": 3.381, "c": 56.803}, "sites": [["Ta", "3a", 0, 0, 0], ["Ta", "3a", 0, 0, 0.4492], ["V", "3a", 0, 0, 0.224], ["Se", "3a", 0, 0, 0.086], ["Se", "3a", 0, 0, 0.1455], ["Se", "3a", 0, 0, 0.3036], ["Se", "3a", 0, 0, 0.3631], ["S", "3a", 0, 0, 0.8654], ["S", "3a", 0, 0, 0.9158]], "relaxed_in": "r²SCAN+rVV10", "starting_structure": "a calculated one from the Alexandria database"}, "ground_state": {"method": "r²SCAN+rVV10", "program": "dft", "energy_above_hull_meV_per_atom": 99, "band_gap_eV": 0.0, "band_gap_with_spin_orbit_eV": 0.0, "magnetic_order": "ferromagnetic", "kind_of_order_is_decided_in_this_method": false}, "notes_on_the_results": {"notes": ["It isn't counted as a half-metal in HSE06: the minority spin has a gap of 0.41 eV, but the Fermi level lies at or beyond its upper edge.", "The remaining notes are on the crystal's structure and ground state.", "The crystal's relaxation moved far from the starting structure.", "The crystal's relaxation began in space group P3m1 with 9 atoms in the primitive cell, and didn't keep that symmetry.", "The magnetic order is undecided, since the lowest states are too close to rank with confidence."]}, "run_times": {"this_property": ["HSE06 single point with band energies, 2 runs (9 atoms, 100 k-points, bands at 10 k-points, spin-polarised): 2.1 to 3.9 min each on 16 vCPUs.", "PBEsol+U single point, 6 runs (9 atoms, 21 k-points, spin-polarised): 7 to 10 s each on 4 vCPUs (AMD EPYC), summing to 52 s.", "PBEsol+U search for the lowest filling of the orbitals (9 atoms, 21 k-points, spin-polarised, light settings): 52 s on 4 vCPUs (AMD EPYC).", "Together these used 1.7 vCPU-hours."]}}